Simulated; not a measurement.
{"formula": "La3Pd2Zn9", "space_group": "Immm", "property": "relaxed structure and formation energy", "method": {"name": "r²SCAN", "program": "dft", "known_error": "On alloys and other crystals with few anions or none in our tests, it missed measured formation enthalpies by 0.05 eV per atom and volumes by 1.5% on average. Its competing phases and elements may have used any of our builds. Put on one zero, their energies agreed within 0.13 meV per atom in nine of ten, but about one magnetic run in fifty ended in another state."}, "notes": ["A learned potential took the relaxation's first steps, and DFT finished it. No distortion of lower symmetry was looked for, except any that an order of spins or orbitals brings, so the crystal may be unstable against one.", "The hull is built from a list of measured and predicted phases of these elements, in the same method. Most of those were relaxed by a learned potential and then loosely by DFT, which in a few left the potential's cell as it was.", "In our tests the cohesive energies of 22 transition metals missed by 0.4 eV per atom on average, and a compound carries its elements' errors in proportion.", "The states at the Fermi level are averaged over about 0.1 eV.", "A label such as La1 counts that element's sites, in the structure's order.", "The formation energy is relative to double hcp La, fcc Pd (ferromagnetic in r²SCAN, unlike the real metal; the moments lower that metal by about 10 meV per Pd atom) and hcp Zn.", "Our list of phases has no other structure of this formula, so none was compared."], "values": {"formation_energy_eV_per_atom": -0.474, "energy_above_hull_meV_per_atom": 30, "cohesive_energy_eV_per_atom": 2.85, "band_gap_eV": 0.0, "states_at_fermi_level_per_eV_per_atom": 0.46, "unenhanced_sommerfeld_coefficient_mJ_per_K2_per_mol_of_atoms": 1.07, "density_g_per_cm3": 7.57, "volume_Å3_per_atom": 19.09, "magnetic_order": "none", "dimensions_of_bonding": 3, "is_polar": false, "nearest_neighbours_Å": {"Zn–Zn": 2.58, "Pd–Zn": 2.6, "La–Zn": 3.08}, "neighbours": {"La1": "12 Zn (4 at 3.08 and 8 at 3.41 Å) and 4 Pd at 3.44 Å", "La2": "14 Zn at 3.09 to 3.53 Å and 2 Pd at 3.22 Å", "Pd": "8 Zn (2 at 2.60, 4 at 2.77 and 2 at 2.91 Å) and 4 La (2 at 3.22 and 2 at 3.44 Å)", "Zn1": "4 Zn at 2.58 Å, 4 Pd at 2.91 Å and 4 La at 3.41 Å [cuboctahedron]", "Zn2": "4 Zn (1 at 2.58, 2 at 2.60 and 1 at 2.83 Å), 2 Pd at 2.77 Å and 4 La (1 at 3.08, 2 at 3.09 and 1 at 3.53 Å) [1 more Zn at 3.35 Å]", "Zn3": "4 Zn (2 at 2.60, 1 at 2.64 and 1 at 2.83 Å), 1 Pd at 2.60 Å and 5 La (2 at 3.16, 1 at 3.25 and 2 at 3.41 Å)"}, "shortest_distances_of_other_pairs_Å": {"Pd–Pd": 3.79}, "lowest_mixture_of_other_formulas": [{"formula": "LaZn4", "space_group": "Cmcm", "share_of_atoms": 0.476, "formation_energy_eV_per_atom": -0.372, "structure_is_from": "the Materials Project"}, {"formula": "LaPdZn2", "space_group": "Cmcm", "share_of_atoms": 0.381, "formation_energy_eV_per_atom": -0.618, "structure_is_by_analogy": true}, {"formula": "LaPd2Zn3", "space_group": "P6/mmm", "share_of_atoms": 0.143, "formation_energy_eV_per_atom": -0.64, "structure_is_by_analogy": true}], "energy_above_that_mixture_meV_per_atom": 30}, "structure": {"cell": {"a": 4.402, "b": 9.093, "c": 13.353}, "sites": [["La", "2a", 0, 0, 0], ["La", "4i", 0, 0, 0.305], ["Pd", "4h", 0, 0.2087, 0.5], ["Zn", "2d", 0.5, 0, 0.5], ["Zn", "8l", 0, 0.2844, 0.1255], ["Zn", "8l", 0, 0.3547, 0.3323]], "relaxed_in": "r²SCAN", "before_relaxation": {"source": "a calculated one from the Alexandria database", "space_group": "Immm", "cell": {"a": 4.432, "b": 9.21, "c": 13.401}, "sites": [["La", "2a", 0, 0, 0], ["La", "4i", 0, 0, 0.3064], ["Pd", "4h", 0, 0.2093, 0.5], ["Zn", "2d", 0.5, 0, 0.5], ["Zn", "8l", 0, 0.2842, 0.1261], ["Zn", "8l", 0, 0.3563, 0.3311]]}}, "notes_on_the_results": {"notes": ["The relaxed crystal is itself among the listed phases, one from Alexandria.", "No lower state came from starting with parallel or opposed spins."]}, "run_times": {"relaxation_and_ground_state": ["The learned potential PET-MAD, first guess at the structure, which DFT may not use (14 atoms): 15 s on 4 vCPUs (AMD EPYC).", "r²SCAN single point, 4 runs (14 atoms): from 14 s (135 k-points, light settings) to 21 s (40 k-points, spin-polarised) on 4 vCPUs (AMD EPYC), summing to 67 s.", "r²SCAN single point, 10 runs: from 9 s (14 atoms, 135 k-points, spin-polarised, light settings) to 36 s (28 atoms, 96 k-points, spin-polarised, light settings) on 16 vCPUs, summing to 3.0 min.", "r²SCAN relaxation (14 atoms, 135 k-points, 5 steps): 13 s on 16 vCPUs (AMD EPYC).", "r²SCAN single point with band energies (14 atoms, 189 k-points, bands at 135 k-points): 21 s on 16 vCPUs (AMD EPYC).", "Together these used 63 vCPU-minutes."]}}